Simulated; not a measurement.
{"formula": "Y2Sc3Ga4", "space_group": "P2_1/c", "property": "relaxed structure and formation energy", "method": {"name": "r²SCAN", "program": "dft", "known_error": "On alloys and other crystals with few anions or none in our tests, it missed measured formation enthalpies by 0.05 eV per atom and volumes by 1.5% on average. Its competing phases and elements may have used any of our builds. Put on one zero, their energies agreed within 0.13 meV per atom in nine of ten, but about one magnetic run in fifty ended in another state."}, "notes": ["A learned potential took the relaxation's first steps, and DFT finished it. No distortion of lower symmetry was looked for, except any that an order of spins or orbitals brings, so the crystal may be unstable against one.", "The hull is built from a list of measured and predicted phases of these elements, in the same method. Most of those were relaxed by a learned potential and then loosely by DFT, which in a few left the potential's cell as it was.", "In our tests the cohesive energies of 22 transition metals missed by 0.4 eV per atom on average, and a compound carries its elements' errors in proportion.", "The states at the Fermi level are averaged over about 0.1 eV.", "A label such as Sc1 counts that element's sites, in the structure's order.", "The formation energy is relative to hcp Y (ferromagnetic in r²SCAN, unlike the real metal; the moments lower that metal by about 40 meV per Y atom), hcp Sc (ferromagnetic in r²SCAN, unlike the real metal; the moments lower that metal by about 40 meV per Sc atom) and α-Ga.", "Our list of phases has no other structure of this formula, so none was compared."], "structure": {"cell": {"a": 7.565, "b": 7.545, "c": 7.257, "beta": 107.8}, "sites": [["Y", "4e", 0.3047, 0.1773, 0.4263], ["Sc", "2a", 0, 0, 0], ["Sc", "4e", 0.2531, 0.6768, 0.252], ["Ga", "4e", 0.0038, 0.1212, 0.6259], ["Ga", "4e", 0.4211, 0.5331, 0.6346]], "relaxed_in": "r²SCAN", "before_relaxation": {"source": "a calculated one from the Alexandria database", "space_group": "P2_1/c", "cell": {"a": 7.576, "b": 7.574, "c": 7.288, "beta": 107.94}, "sites": [["Y", "4e", 0.3062, 0.1771, 0.4279], ["Sc", "2a", 0, 0, 0], ["Sc", "4e", 0.2532, 0.6759, 0.2517], ["Ga", "4e", 0.0044, 0.1224, 0.6273], ["Ga", "4e", 0.4202, 0.5335, 0.6361]]}}, "values": {"formation_energy_eV_per_atom": -0.721, "energy_above_hull_meV_per_atom": 0, "cohesive_energy_eV_per_atom": 4.24, "band_gap_eV": 0.0, "states_at_fermi_level_per_eV_per_atom": 0.53, "unenhanced_sommerfeld_coefficient_mJ_per_K2_per_mol_of_atoms": 1.25, "density_g_per_cm3": 4.98, "volume_Å3_per_atom": 21.91, "magnetic_order": "none", "dimensions_of_bonding": 3, "is_polar": false, "nearest_neighbours_Å": {"Ga–Ga": 2.57, "Sc–Ga": 2.79, "Y–Ga": 2.99}, "neighbours": {"Y": "7 Ga at 2.99 to 3.41 Å and 4 Sc at 3.50 to 3.67 Å", "Sc1": "6 Ga (2 at 2.87, 2 at 3.00 and 2 at 3.04 Å), 4 Sc at 3.29 Å and 4 Y (2 at 3.50 and 2 at 3.51 Å)", "Sc2": "6 Ga at 2.79 to 2.90 Å, 2 Sc at 3.29 Å and 2 Y at 3.62 and 3.67 Å", "Ga1": "1 Ga at 2.57 Å, 5 Sc at 2.82 to 3.00 Å and 3 Y (1 at 3.04, 1 at 3.08 and 1 at 3.18 Å)", "Ga2": "1 Ga at 2.63 Å, 4 Sc at 2.79 to 3.04 Å and 4 Y at 2.99 to 3.41 Å"}, "shortest_distances_of_other_pairs_Å": {"Y–Y": 3.79}, "lowest_mixture_of_other_formulas": [{"formula": "Sc3Ga2", "space_group": "I4/mcm", "share_of_atoms": 0.556, "formation_energy_eV_per_atom": -0.643, "structure_is_from": "the Materials Project"}, {"formula": "YGa", "space_group": "Cmcm", "share_of_atoms": 0.444, "formation_energy_eV_per_atom": -0.764, "structure_is_from": "the Materials Project"}], "energy_above_that_mixture_meV_per_atom": -24}, "notes_on_the_results": {"notes": ["The relaxed crystal is itself among the listed phases, one from Alexandria.", "No lower state came from starting with parallel or opposed spins."]}, "run_times": {"relaxation_and_ground_state": ["The learned potential PET-MAD, first guess at the structure, which DFT may not use (18 atoms): 10 s on 4 vCPUs (AMD EPYC).", "r²SCAN single point (18 atoms, 24 k-points, spin-polarised): 35 s on 4 vCPUs (AMD EPYC).", "r²SCAN single point, 11 runs: from 6 s (18 atoms, 144 k-points, light settings) to 66 s (36 atoms, 72 k-points, spin-polarised, light settings) on 16 vCPUs, summing to 5.2 min.", "r²SCAN relaxation (18 atoms, 120 k-points, 6 steps): 26 s on 16 vCPUs (AMD EPYC).", "r²SCAN single point with band energies (18 atoms, 126 k-points, bands at 201 k-points): 30 s on 16 vCPUs (AMD EPYC).", "Together these used 1.7 vCPU-hours."]}}